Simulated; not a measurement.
{"formula": "La2Ti2O7", "space_group": "Cmc2_1", "property": "spontaneous polarisation and its reversal", "method": {"name": "r²SCAN, by the Berry phase along a path from a relaxed non-polar structure, at 0 K", "program": "The DFT code, with our own scripts for that structure, the path, the branch and the barrier", "known_error": "In our tests on 22 ferroelectric phases, the polarisation at 0 K was typically 28% from the one measured at finite temperature and usually too high, by half or more in all five with barriers under 5 meV per atom. At worst it was 6.6 times the measured one in SrBi₂Ta₂O₉ and 3.5 times in Sn₂P₂S₆, or 1.9 and 2.3 times other published values, which we took up only after seeing those misses. No measurement tests the barrier or the field."}, "notes": ["The polarisation is the change from the reference, a non-polar structure halfway to the reversed crystal, on the one branch that the Berry phase follows over 7 points of a path from there to the crystal, which are interpolated and not relaxed. It is the charge that this route carries, and one that moves other atoms, or turns whole molecules, can give another size or the opposite sign.", "The reference was relaxed with its symmetry held, and is given with its own axes, origin and order of sites.", "The reference is the top of the path. Another route could be easier.", "The ideal field comes from the path's steepest slope of the energy against the polarisation, with the whole crystal turning over at once. Real crystals switch at far lower fields, by moving the walls between domains, if they don't break down first.", "Of two possible references that were found, DFT was given only the one that a learned potential, PET-OMat, chose after relaxing each itself. No value here is the potential's.", "The remaining notes are on the crystal's structure and ground state.", "A real form can lie above another if it is made at high pressure or temperature. DFT can also misrank two forms, as r²SCAN puts rutile above anatase, and hcp Co above bcc.", "In a wide-gap oxide of Ti, V, Nb, Ta, Mo or W, the gap in r²SCAN is typically 0 to 15% below the measured edge of absorption, by our tests."], "caution": "The crystal's structure or ground state is in some doubt; see the notes after the results.", "structure": {"cell": {"a": 3.907, "b": 25.594, "c": 5.584}, "sites": [["La", "4a", 0, 0.0524, 0], ["La", "4a", 0, 0.2021, 0.4176], ["Ti", "4a", 0, 0.337, 0.4587], ["Ti", "4a", 0, 0.4391, 0.9979], ["O", "4a", 0, 0.0497, 0.5283], ["O", "4a", 0, 0.1535, 1.0007], ["O", "4a", 0, 0.2805, 0.6738], ["O", "4a", 0, 0.2977, 0.194], ["O", "4a", 0, 0.3829, 0.8102], ["O", "4a", 0, 0.4077, 0.3177], ["O", "4a", 0, 0.4889, 0.7384]], "relaxed_in": "r²SCAN", "starting_structure": "a calculated one from the Materials Project"}, "values": {"spontaneous_polarisation_μC_per_cm2": 39.7, "switching_barrier_upper_bound_meV_per_atom": 16.4, "polar_well_depth_upper_bound_meV_per_atom": 16.4, "ideal_switching_field_upper_bound_MV_per_cm": 8.0, "its_components_along_the_axes_μC_per_cm2": {"c": -39.6}, "quanta_between_branches_μC_per_cm2": {"c": 32.0}, "shifts_along_the_polarisation_Å": {"La1": 0.01, "La2": 0.47, "Ti1": 0.24, "Ti2": 0.02, "O1": -0.15, "O2": 0.01, "O3": 0.39, "O4": 0.37, "O5": -0.39, "O6": -0.3, "O7": 0.08}, "reference_band_gap_eV": 2.85, "reference_energy_above_the_crystal_meV_per_atom": 16.4, "reference_structure": {"space_group": "Cmcm", "cell": {"a": 3.921, "b": 25.98, "c": 5.515}, "sites": [["La", "4c", 0, 0.2921, 0.25], ["La", "4c", 0, 0.5548, 0.25], ["Ti", "4c", 0, 0.161, 0.25], ["Ti", "4c", 0, 0.9436, 0.25], ["O", "4a", 0, 0, 0], ["O", "4c", 0, 0.4523, 0.25], ["O", "4c", 0, 0.6542, 0.25], ["O", "8f", 0, 0.1016, 0.0123], ["O", "8f", 0, 0.2114, 0.0076]]}}, "measured": ["Measured on La2Ti2O7 (P21): spontaneous polarisation 5 μC/cm² (single crystal, 298 K, loop not fully saturated, D-E hysteresis loop).", "Measured on La2Ti2O7 (P21): spontaneous polarisation 5 μC/cm²."], "ground_state": {"method": "r²SCAN", "program": "dft", "energy_above_hull_meV_per_atom": 6, "magnetic_order": "none"}, "notes_on_the_results": {"notes": ["The shifts of the crystal's sites run from the reference to the crystal, and are measured from the mean of the O atoms. The largest shift in any direction is 0.56 Å, of O.", "The path has a gap at every point that was calculated.", "The remaining notes are on the crystal's structure and ground state.", "The crystal lies 6 meV per atom above another structure of this formula, a measured one (COD 1001022) in space group P2_1."]}, "run_times": {"this_property": ["The learned potential PET-OMat, screening of polarisation-switching paths (22 atoms, 2 paths): 23 s on 4 vCPUs (AMD EPYC).", "r²SCAN relaxation (22 atoms, 40 k-points, 15 steps): 49 s on 16 vCPUs (AMD EPYC).", "r²SCAN single point (22 atoms, 160 k-points): 7 s on 16 vCPUs (AMD EPYC).", "r²SCAN single point with band energies (22 atoms, 40 k-points, bands at 62 k-points): 7 s on 16 vCPUs (AMD EPYC).", "r²SCAN single point with band energies (22 atoms, 40 k-points, bands at 16 k-points): 31 s on 4 vCPUs (Intel Xeon).", "r²SCAN single point with Berry-phase polarisation, 7 runs (22 atoms, 245 k-points): 41 to 92 s each on 16 vCPUs, summing to 5.9 min.", "Together these used 1.9 vCPU-hours."]}}